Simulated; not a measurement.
{"formula": "CsHgAsCl6", "space_group": "P312", "property": "spin–orbit splittings at the band edges", "method": {"name": "r²SCAN with spin–orbit coupling", "program": "dft", "known_error": "In our tests on 11 semiconductors with no atom heavier than tellurium, r²SCAN's split-off energies were typically 5% under the measured ones (in Carrier and Wei, arXiv:cond-mat/0403409), while its gaps are usually too narrow, and its spin splittings have had only one test against measurement (Sakano et al., arXiv:1205.3005)."}, "notes": ["The bands, and so the gap, were made self-consistent with spin–orbit coupling, with no atom moved.", "Coordinates of k are in the reciprocal axes of the conventional cell.", "The remaining notes are on the crystal's structure and ground state.", "The gap of a halide in r²SCAN+rVV10 is typically 25 to 35% too narrow, by our tests."], "values": {"r²SCAN_gap_without_the_coupling_eV": 3.13, "r²SCAN_gap_with_the_coupling_eV": 3.12, "valence_top_at": "near k = (0.08, 0, 0.5)", "conduction_bottom_at": "Γ", "valence_spin_splitting_meV": 9, "valence_spin_splitting_coefficient_α_eV_Å": 0.05, "conduction_spin_splitting_meV": 0, "conduction_spin_splitting_coefficient_α_eV_Å": "under 0.05"}, "structure": {"cell": {"a": 6.702, "c": 7.689}, "sites": [["Cs", "1a", 0, 0, 0], ["Hg", "1d", "1/3", "2/3", 0.5], ["As", "1f", "2/3", "1/3", 0.5], ["Cl", "6l", 0.378, 0.0186, 0.3078]], "relaxed_in": "r²SCAN+rVV10", "starting_structure": "a calculated one from the Alexandria database"}, "ground_state": {"method": "r²SCAN+rVV10", "program": "dft", "energy_above_hull_meV_per_atom": 99, "magnetic_order": "none"}, "notes_on_the_results": {"notes": ["Without the coupling, neither edge is a threefold level that lies clear of the other bands, so no split-off energy is given.", "Spins at the valence edge: the band's two branches lie 9.2 meV apart. The edge lies 0.090 Å⁻¹ from A, where time reversal makes them meet, and 2.0 meV higher than the band there. Near A they part by 2αk, with a linear coefficient α of 0.05 eV Å across [0 0 1] and next to nothing along it. The spins point towards the point or away from it, in a radial pattern. Their component along any one axis makes up at most 49% of their squared length, with each direction of k weighted by its splitting squared. Rashba's pattern makes up 0% of the spins' squared length, with the same weights.", "Spins at the conduction edge: the band's two branches lie within 1 meV of each other. Near Γ they have no splitting that is linear in k, or one with a coefficient under 0.05 eV Å. The fit gives about 0.008, which is too small to be resolved here."]}, "run_times": {"this_property": ["r²SCAN single point, 2 runs (9 atoms): 12 s (48 k-points) and 22 s (150 k-points) on 4 vCPUs (Intel Xeon).", "r²SCAN single point with band energies, 2 runs (9 atoms, 48 k-points): 16 s (bands at 13 k-points) and 22 s (bands at 33 k-points) on 4 vCPUs (Intel Xeon).", "r²SCAN+SOC single point with band energies (9 atoms, 48 k-points, with a search for the band edges over many further k-points): 23 s on 16 vCPUs (Intel Xeon).", "Together these used 11 vCPU-minutes."]}}